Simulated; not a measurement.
{"formula": "Ba3Mg2Cu2Sb4", "space_group": "P-3m1", "property": "band gap under pressure", "method": {"name": "r²SCAN+rVV10, from cells of slightly less and more volume with the shape and atoms relaxed, at 0 K", "program": "dft", "known_error": "In our tests of r²SCAN on nine mostly stiff crystals without moments, the gap's dE/d ln V was on average 1.0 eV from the measured one and its dE/dP 7 meV per GPa, though a soft crystal's error per GPa can be many times that."}, "notes": ["The slopes leave out spin–orbit coupling, which can change them.", "The remaining notes are on the crystal's structure and ground state.", "With spin–orbit coupling a gap in r²SCAN+rVV10 is usually too narrow, so it needn't be nearer the real one than the gap without."], "caution": "Some of these results are doubtful; see the notes after them.", "values": {"gap_slope_with_pressure_meV_per_GPa": -14.7, "gap_slope_with_log_volume_eV": 0.67, "least_direct_gap_slope_with_log_volume_eV": 0.28, "hydrostatic_bulk_modulus_GPa": 45.9}, "structure": {"cell": {"a": 4.66, "c": 17.629}, "sites": [["Ba", "1a", 0, 0, 0], ["Ba", "2c", 0, 0, 0.2658], ["Mg", "2d", "1/3", "2/3", 0.4435], ["Cu", "2d", "1/3", "2/3", 0.8667], ["Sb", "2d", "1/3", "2/3", 0.1328], ["Sb", "2d", "1/3", "2/3", 0.6082]], "relaxed_in": "r²SCAN+rVV10", "starting_structure": "a calculated one, made by putting other elements into a structure from the Materials Project or the Crystallography Open Database and relaxing it with the learned potential PET-OMat"}, "ground_state": {"method": "r²SCAN+rVV10", "program": "dft", "energy_above_hull_meV_per_atom": 8, "band_gap_eV": 0.38, "band_gap_with_spin_orbit_eV": 0.25, "magnetic_order": "none"}, "notes_on_the_results": {"notes": ["With 1% less and more volume (steps of 0.01 in ln V), and the shape and atoms relaxed, the pressure changes by +0.47 and −0.45 GPa, which is a bulk modulus of 45.9 GPa. Each 1% of volume changes a by 0.30% and c by 0.40%.", "The r²SCAN+rVV10 gap changes by −7 meV when squeezed and by +7 meV when stretched, so dE/d ln V is 0.67 eV and dE/dP is −14.7 meV per GPa.", "The least direct gap changes by −3 meV when squeezed and by +3 meV when stretched, so its dE/d ln V is 0.28 eV and its dE/dP is −6.0 meV per GPa.", "A slope of under 1 eV in the volume is within the method's error, so even its sign is unsure.", "The remaining notes are on the crystal's structure and ground state.", "In r²SCAN+rVV10, a gap as narrow as this crystal's is often half the real one, or less."]}, "run_times": {"this_property": ["r²SCAN+rVV10 relaxation in a fixed cell, 5 runs (11 atoms, 144 k-points): from 7 s (1 step) to 15 s (4 steps) on 16 vCPUs (AMD EPYC), summing to 54 s.", "r²SCAN+rVV10 single point with band energies, 2 runs (11 atoms, 98 k-points, bands at 26 k-points): 7 to 9 s each on 16 vCPUs (AMD EPYC).", "r²SCAN+rVV10 single point with band energies (11 atoms, 98 k-points, bands at 14 k-points): 14 s on 4 vCPUs (AMD EPYC).", "Together these used 20 vCPU-minutes."]}}